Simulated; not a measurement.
{"formula": "Ni5Pd6Cu", "space_group": "Immm", "property": "relaxed structure and formation energy", "method": {"name": "r²SCAN", "program": "dft", "known_error": "On magnetic metals in our tests, it missed measured formation enthalpies by 0.08 eV per atom and volumes by 2% on average. Its competing phases and elements may have used any of our builds. Put on one zero, their energies agreed within 0.13 meV per atom in nine of ten, but about one magnetic run in fifty ended in another state."}, "notes": ["A learned potential took the relaxation's first steps, and DFT finished it. No distortion of lower symmetry was looked for, except any that an order of spins or orbitals brings, so the crystal may be unstable against one.", "The hull is built from a list of measured and predicted phases of these elements, in the same method. Most of those were relaxed by a learned potential and then loosely by DFT, which in a few left the potential's cell as it was.", "In our tests the cohesive energies of 22 transition metals missed by 0.4 eV per atom on average, and a compound carries its elements' errors in proportion.", "The states at the Fermi level are averaged over about 0.1 eV.", "A label such as Ni1 counts that element's sites, in the structure's order.", "The formation energy is relative to ferromagnetic fcc Ni, fcc Pd (ferromagnetic in r²SCAN, unlike the real metal; the moments lower that metal by about 10 meV per Pd atom) and fcc Cu.", "Our list of phases has no other structure of this formula, so none was compared.", "r²SCAN can give a metal moments that are too large, or that the real one lacks, and can choose the wrong order."], "values": {"formation_energy_eV_per_atom": 0.018, "energy_above_hull_meV_per_atom": 51, "cohesive_energy_eV_per_atom": 4.3, "band_gap_eV": 0.0, "states_at_fermi_level_per_eV_per_atom": 1.11, "unenhanced_sommerfeld_coefficient_mJ_per_K2_per_mol_of_atoms": 2.62, "density_g_per_cm3": 10.62, "volume_Å3_per_atom": 12.97, "magnetic_order": "ferromagnetic", "kind_of_order_is_decided_in_this_method": true, "net_moment_μB_per_formula_unit": 6.22, "dimensions_of_bonding": 3, "is_polar": false, "nearest_neighbours_Å": {"Ni–Pd": 2.58, "Pd–Cu": 2.61}, "neighbours": {"Ni1": "8 Pd (4 at 2.60 and 4 at 2.61 Å) and 4 Ni at 2.70 Å [cuboctahedron]", "Ni2": "8 Pd (2 at 2.58, 4 at 2.61 and 2 at 2.63 Å), 2 Ni at 2.69 Å and 2 Cu at 2.73 Å [cuboctahedron]", "Ni3": "8 Pd (2 at 2.60 and 6 at 2.61 Å) and 4 Ni (2 at 2.69 and 2 at 2.70 Å) [cuboctahedron]", "Pd1": "6 Ni (4 at 2.60 and 2 at 2.63 Å), 2 Cu at 2.61 Å and 4 Pd at 2.71 Å [cuboctahedron]", "Pd2": "7 Ni (1 at 2.58 and 6 at 2.61 Å), 1 Cu at 2.61 Å and 4 Pd (2 at 2.70 and 2 at 2.71 Å) [cuboctahedron]", "Cu": "8 Pd at 2.61 Å and 4 Ni at 2.73 Å [cuboctahedron]"}, "shortest_distances_of_other_pairs_Å": {"Cu–Cu": 3.83}, "lowest_mixture_of_other_formulas": [{"formula": "NiPd3", "space_group": "P4/mmm", "share_of_atoms": 0.556, "formation_energy_eV_per_atom": -0.023, "structure_is_by_analogy": true}, {"formula": "Ni", "share_of_atoms": 0.278}, {"formula": "PdCu", "space_group": "Pm-3m", "share_of_atoms": 0.167, "formation_energy_eV_per_atom": -0.124, "structure_is_from": "the Materials Project"}], "energy_above_that_mixture_meV_per_atom": 51}, "structure": {"cell": {"a": 3.826, "b": 7.076, "c": 11.498}, "sites": [["Ni", "2a", 0, 0, 0], ["Ni", "4i", 0, 0, 0.3311], ["Ni", "4j", 0.5, 0, 0.1661], ["Pd", "4h", 0, 0.2508, 0.5], ["Pd", "8l", 0, 0.25, 0.1672], ["Cu", "2d", 0.5, 0, 0.5]], "relaxed_in": "r²SCAN", "before_relaxation": {"source": "a calculated one from the Alexandria database", "space_group": "Immm", "cell": {"a": 3.856, "b": 7.213, "c": 11.566}, "sites": [["Ni", "2a", 0, 0, 0], ["Ni", "4i", 0, 0, 0.3313], ["Ni", "4j", 0.5, 0, 0.1665], ["Pd", "4h", 0, 0.2513, 0.5], ["Pd", "8l", 0, 0.25, 0.167], ["Cu", "2d", 0.5, 0, 0.5]]}}, "run_times": {"relaxation_and_ground_state": ["The learned potential PET-OMat, first guess at the structure, which DFT may not use (12 atoms): 9 s on 4 vCPUs (Intel Xeon).", "r²SCAN single point, 2 runs (12 atoms): 21 s (300 k-points, light settings) and 30 s (72 k-points, spin-polarised) on 4 vCPUs (Intel Xeon).", "r²SCAN single point, 25 runs (spin-polarised): from 6 s (12 atoms, 300 k-points, light settings) to 3.3 min (24 atoms, 180 k-points, light settings) on 16 vCPUs, summing to 23 min.", "r²SCAN relaxation, 3 runs (spin-polarised): from 21 s (12 atoms, 288 k-points, 6 steps) to 65 s (24 atoms, 144 k-points, 6 steps) on 16 vCPUs (AMD EPYC), summing to 1.9 min.", "r²SCAN single point, 2 runs (24 atoms, 150 k-points, spin-polarised, light settings): 67 s to 3.1 min each on 16 vCPUs (Intel Xeon).", "r²SCAN single point with band energies (12 atoms, 540 k-points, bands at 233 k-points, spin-polarised): 41 s on 16 vCPUs (AMD EPYC).", "Together these used 8.0 vCPU-hours."]}}